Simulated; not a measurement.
{"formula": "Al(OH)2Br·2H2O", "space_group": "C2/c", "property": "band gap under pressure", "method": {"name": "r²SCAN+rVV10, from cells of slightly less and more volume with the shape and atoms relaxed, at 0 K", "program": "dft", "known_error": "In our tests of r²SCAN on nine mostly stiff crystals without moments, the gap's dE/d ln V was on average 1.0 eV from the measured one and its dE/dP 7 meV per GPa, though a soft crystal's error per GPa can be many times that."}, "notes": ["Its molecules, chains or layers are only weakly bound to one another, so the modulus, and any slope per GPa, is rough.", "The remaining notes are on the crystal's structure and ground state.", "The gap in r²SCAN+rVV10 is typically 20 to 30% too narrow, by our tests."], "caution": "Some of these results are doubtful; see the notes after them.", "structure": {"cell": {"a": 9.068, "b": 13.168, "c": 5.142, "beta": 122.93}, "sites": [["Al", "4e", 0, 0.0502, 0.25], ["O", "8f", 0.1312, 0.0403, 0.6764], ["O", "8f", 0.1448, 0.1639, 0.2708], ["H", "8f", 0.0902, 0.2162, 0.1094], ["H", "8f", 0.2386, 0.0741, 0.8271], ["H", "8f", 0.2576, 0.1493, 0.2962], ["Br", "4e", 0, 0.6553, 0.25]], "relaxed_in": "r²SCAN+rVV10", "starting_structure": "a measured one from the Crystallography Open Database"}, "values": {"gap_slope_with_pressure_meV_per_GPa": 101, "gap_slope_with_log_volume_eV": -2.35, "least_direct_gap_slope_with_log_volume_eV": null, "hydrostatic_bulk_modulus_GPa": 23.2}, "ground_state": {"method": "r²SCAN+rVV10", "program": "dft", "energy_above_hull_meV_per_atom": 3, "band_gap_eV": 5.44, "magnetic_order": "none"}, "notes_on_the_results": {"notes": ["With 2% less and more volume (steps of 0.02 in ln V), and the shape and atoms relaxed, the pressure changes by +0.41 and −0.52 GPa, which is a bulk modulus of 23.2 GPa. Each 1% of volume changes a by 0.17%, b by 1.05% and c by 0.15%, and the angles too.", "The r²SCAN+rVV10 gap changes by +40 meV when squeezed and by −54 meV when stretched, so dE/d ln V is −2.35 eV and dE/dP is 101.1 meV per GPa.", "The least direct gap changes by +36 meV when squeezed and by −50 meV when stretched. Those make no single slope. The squeezed side alone gives a dE/d ln V of −1.80 eV and the stretched side −2.51, and neither counts as a result.", "Its elastic constants give a hydrostatic bulk modulus of 20.5 GPa instead, so the modulus and any slopes are rough."]}, "run_times": {"this_property": ["r²SCAN+rVV10 relaxation in a fixed cell, 9 runs (24 atoms, 160 k-points): from 9 s (1 step) to 24 s (5 steps) on 16 vCPUs (AMD EPYC), summing to 2.8 min.", "r²SCAN+rVV10 single point with band energies, 3 runs (24 atoms, 45 k-points): from 6 s to 7 s (both of those: bands at 44 k-points) on 16 vCPUs (AMD EPYC), summing to 20 s.", "Together these used 50 vCPU-minutes."]}}